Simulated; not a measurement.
{"formula": "Na4Y3ScS8", "space_group": "R-3m", "property": "band gap", "method": {"name": "HSE06, without phonons or spin–orbit coupling, but for the values that name the coupling", "program": "dft", "known_error": "In our tests on 150 semiconductors to which it gave 1 to 4 eV, HSE06 missed the measured gap by 0.3 eV on average, and was up to about 1 eV too narrow in ionic ones."}, "notes": ["Whether the gap is direct is left open, since the calculated cell is nearly 4 copies of a smaller one, whose bands it folds together."], "values": {"band_gap_eV": 3.05, "gap_type": null, "least_direct_gap_eV": null, "band_gap_with_spin_orbit_eV": 3.01}, "structure": {"cell": {"a": 7.849, "c": 19.829}, "sites": [["Na", "3a", 0, 0, 0], ["Na", "9e", 0.5, 0, 0], ["Y", "9d", 0.5, 0, 0.5], ["Sc", "3b", 0, 0, 0.5], ["S", "6c", 0, 0, 0.2434], ["S", "18h", 0.1611, 0.8389, 0.5746]], "relaxed_in": "r²SCAN", "starting_structure": "a calculated one from the Alexandria database"}, "ground_state": {"method": "r²SCAN", "program": "dft", "energy_above_hull_meV_per_atom": 9, "band_gap_eV": 2.44, "magnetic_order": "none"}, "notes_on_the_results": {"notes": ["The gap with spin–orbit coupling is HSE06's, less the 0.04 eV that the coupling takes from the gap in r²SCAN on this structure."]}, "run_times": {"this_property": ["HSE06 single point with band energies (16 atoms, 3×3×3 k-mesh, bands at 3 k-points): 13 s on 16 vCPUs (Intel Xeon).", "r²SCAN+SOC single point with band energies (16 atoms, 3×3×3 k-mesh, with a search for the band edges over many further k-points): 7 s on 16 vCPUs (AMD EPYC).", "Together these used 5.3 vCPU-minutes.", "Of these, the runs added for a study of the band edges with spin–orbit coupling (methods run: r²SCAN+SOC) used 1.9 vCPU-minutes.", "A calculation may also rest on runs that weren't added for it."]}}